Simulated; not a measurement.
{"material": "amorphous Si₉₁Al₉ oxide", "family": "silicate glasses and oxynitrides", "design": {"base": "Si", "second": "Al", "second_percent": 9, "third": null, "third_percent": 0, "fourth": null, "fourth_percent": 0, "nitrogen": 0}, "nominal_atomic_percent": {"Al": 3.05, "O": 66.16, "Si": 30.8}, "method": "One cell of this glass, which learned potentials quenched from the melt and DFT then relaxed. One cell's values scatter about the glass's. Springs kept the hot anions from pairing. So fast a quench leaves more disorder than a real glass has, and the composition may really crystallise or unmix. VASP then calculated the cells in r²SCAN+rVV10 at one k-point, without spin. A cell counts as relaxed if no force is over 0.15 eV/Å. A learned potential proposes how the ions follow a strain or a field, and directions in which it slides are pinned. That can leave one cell's modulus a fifth too high. The moduli are Voigt's averages, an upper bound. Neighbours are counted within 1.32 times the cation's usual distance to its three nearest anions, and their means are over the cations. The mean bond length averages each kind of bond's median. The formation energy is from the elements' crystals and molecules, whose runs had their own cutoff and k-meshes, with no correction. The electrons' responses are plain r²SCAN's. The spectrum is of independent electrons on a finer mesh, with the empty bands raised by HSE06's shift. Tauc's line is fitted where α is 30,000 to 200,000 per cm, and no gap is given where it ends well below the cells' lowest transitions. The index is at 633 nm, from ε∞ in a finite field, with that spectrum's dispersion.", "check_against_measurements": {"summary": "Against measurements on dense films and bulk glasses of oxides and oxynitrides, this method's mean error, and its root-mean-square error in a change, were: density 1% low and 5% (45 cases); Young's modulus 18% low and 21% (29 cases); index 1% high and 3% (34 cases); dielectric constant κ 3% low and 37% (76 cases); Tauc gap 13% low and 23% (31 cases, and 1 with no value). Over amorphous materials of all sorts, they were 1% high and 2% for 50 bond lengths, and 1% high and 13% for 53 coordination numbers. No formation energy or thermal conductivity was compared.", "properties": {"density": {"bar": "met", "least_change_taken_as_resolved": "12%"}, "Young's modulus": {"bar": "missed, with an error in a change of 21% (23% among films), against a bar of 11% and 64% for predicting no change", "least_change_taken_as_resolved": "26%"}, "refractive index": {"bar": "missed, with an error in a change of 4.1% among films, against a bar of 3.5% and 19% for predicting no change", "least_change_taken_as_resolved": "7%"}, "dielectric constant κ": {"bar": "missed, with an error in a change of 37% (45% among films), against a bar of 15% and 90% for predicting no change", "least_change_taken_as_resolved": "57%"}, "Tauc gap": {"bar": "missed, with an error in a change of 23%, against a bar of 9% and 39% for predicting no change", "least_change_taken_as_resolved": "26%"}, "mean bond length": {"bar": "missed, with an error in a change of 2.7% among films, against a bar of 2% and 22% for predicting no change", "least_change_taken_as_resolved": "4%"}, "mean coordination number": {"bar": "missed, with an error in a change of 13% (15% among films), against a bar of 10% and 69% for predicting no change", "least_change_taken_as_resolved": "17%"}}}, "atoms_in_the_cell": {"Al": 2, "O": 65, "Si": 31}, "density_g_per_cm3": 2.264, "youngs_modulus_gpa": 62.538, "mean_coordination": 3.97, "mean_bond_length_angstrom": 1.628, "formation_energy_ev_per_atom": -2.975, "bulk_modulus_gpa": 32.611, "shear_modulus_gpa": 26.49, "failures": [], "structure_from_the_learned_potential": {"cubic_cell_side_angstrom": 11.322, "positions_angstrom": {"Al": [[9.802, 8.228, 5.413], [10.06, 0.739, 7.33]], "O": [[9.903, 1.272, 2.996], [4.742, 9.444, 9.024], [8.425, 0.45, 7.869], [9.855, 6.197, 0.332], [4.025, 8.848, 1.978], [5.948, 1.29, 7.306], [11.137, 10.83, 7.896], [3.824, 0.131, 2.028], [0.348, 2.577, 4.509], [4.064, 2.152, 9.265], [2.066, 4.576, 7.107], [8.455, 8.912, 4.634], [2.231, 0.851, 5.263], [8.042, 7.953, 11.227], [4.019, 5.702, 5.558], [1.292, 6.185, 9.043], [4.079, 10.412, 5.829], [10.807, 7.163, 4.56], [8.295, 5.479, 5.305], [7.037, 3.511, 6.403], [7.219, 1.615, 2.906], [2.253, 2.021, 2.845], [1.726, 10.019, 1.187], [8.624, 1.325, 0.723], [1.118, 3.628, 9.46], [10.499, 8.963, 0.407], [7.361, 5.439, 10.705], [8.268, 10.617, 2.539], [9.889, 0.954, 5.609], [4.486, 3.458, 7.006], [6.091, 3.839, 9.102], [1.538, 9.74, 6.199], [1.267, 7.765, 11.13], [6.278, 6.051, 6.776], [8.457, 3.16, 10.111], [8.221, 5.002, 8.14], [3.087, 2.113, 0.388], [5.39, 8.152, 5.425], [11.153, 5.538, 2.475], [0.754, 8.003, 2.364], [6.643, 8.645, 2.558], [10.949, 2.114, 7.959], [3.54, 4.719, 9.162], [3.913, 11.276, 10.558], [5.413, 2.098, 4.835], [10.56, 8.536, 6.884], [6.459, 10.1, 7.018], [9.98, 3.614, 0.92], [9.497, 7.669, 2.337], [3.381, 7.481, 9.938], [4.823, 2.569, 2.335], [2.454, 10.017, 3.76], [6.33, 10.389, 4.416], [6.42, 11.283, 9.475], [6.051, 7.255, 9.467], [8.638, 5.123, 2.564], [2.827, 3.42, 4.903], [6.672, 4.038, 3.7], [9.169, 3.265, 4.424], [5.698, 7.139, 0.723], [1.688, 1.125, 9.61], [10.73, 1.847, 10.55], [4.178, 7.338, 7.55], [5.761, 9.714, 0.209], [1.312, 8.749, 8.62]], "Si": [[1.942, 4.775, 8.726], [3.271, 4.369, 6.082], [4.62, 7.858, 9.007], [0.427, 2.14, 9.323], [0.454, 9.472, 7.419], [6.901, 0.084, 7.918], [7.515, 5.039, 6.672], [7.487, 9.615, 3.553], [5.521, 8.617, 1.403], [0.728, 8.76, 0.929], [4.57, 3.559, 8.776], [3.509, 1.714, 1.894], [5.804, 2.507, 6.325], [1.885, 2.178, 4.402], [9.43, 2.473, 11.228], [10.162, 1.98, 4.441], [9.437, 7.751, 0.703], [8.228, 4.476, 3.976], [2.991, 10.075, 2.24], [4.981, 6.839, 6.257], [8.517, 0.866, 2.276], [6.04, 2.576, 3.392], [6.8, 6.945, 10.871], [10.911, 7.075, 2.99], [5.241, 10.447, 10.183], [7.585, 4.365, 9.518], [2.557, 10.572, 5.282], [9.91, 5.081, 1.531], [5.558, 9.779, 5.703], [1.79, 7.604, 9.637], [3.122, 1.321, 10.296]]}}, "structure_relaxed_by_dft": {"cubic_cell_side_angstrom": 11.294, "positions_angstrom": {"Al": [[9.776, 8.207, 5.418], [10.031, 0.754, 7.304]], "O": [[9.882, 1.27, 2.972], [4.733, 9.418, 8.986], [8.403, 0.493, 7.857], [9.852, 6.192, 0.319], [4.004, 8.813, 1.986], [5.912, 1.281, 7.295], [11.091, 10.818, 7.904], [3.836, 0.131, 2.027], [0.338, 2.584, 4.497], [4.058, 2.151, 9.236], [2.062, 4.585, 7.088], [8.439, 8.894, 4.631], [2.221, 0.861, 5.269], [8.015, 7.932, 11.205], [4.013, 5.693, 5.519], [1.279, 6.176, 9.044], [4.076, 10.397, 5.848], [10.77, 7.131, 4.568], [8.276, 5.469, 5.283], [7.021, 3.491, 6.384], [7.202, 1.618, 2.881], [2.238, 2.002, 2.835], [1.719, 10.02, 1.206], [8.61, 1.304, 0.701], [1.136, 3.609, 9.436], [10.464, 8.968, 0.424], [7.356, 5.411, 10.684], [8.246, 10.582, 2.524], [9.863, 0.931, 5.578], [4.474, 3.459, 6.982], [6.087, 3.828, 9.069], [1.528, 9.734, 6.207], [1.257, 7.754, 11.133], [6.258, 6.021, 6.765], [8.447, 3.132, 10.067], [8.22, 4.99, 8.115], [3.056, 2.095, 0.374], [5.39, 8.14, 5.416], [11.129, 5.518, 2.472], [0.744, 8.0, 2.384], [6.622, 8.609, 2.561], [10.928, 2.134, 7.907], [3.543, 4.727, 9.137], [3.901, 11.238, 10.528], [5.395, 2.082, 4.813], [10.533, 8.523, 6.887], [6.468, 10.076, 7.008], [9.97, 3.598, 0.891], [9.468, 7.639, 2.336], [3.372, 7.47, 9.935], [4.803, 2.575, 2.311], [2.462, 10.001, 3.774], [6.313, 10.379, 4.404], [6.414, 11.252, 9.467], [6.034, 7.223, 9.444], [8.613, 5.097, 2.532], [2.821, 3.411, 4.886], [6.641, 4.037, 3.687], [9.129, 3.25, 4.41], [5.676, 7.097, 0.729], [1.693, 1.104, 9.539], [10.719, 1.816, 10.5], [4.159, 7.304, 7.531], [5.74, 9.666, 0.209], [1.306, 8.744, 8.627]], "Si": [[1.941, 4.774, 8.709], [3.259, 4.371, 6.054], [4.603, 7.83, 8.986], [0.437, 2.128, 9.273], [0.45, 9.464, 7.427], [6.887, 0.093, 7.91], [7.502, 5.019, 6.651], [7.465, 9.589, 3.545], [5.498, 8.575, 1.406], [0.72, 8.761, 0.95], [4.564, 3.559, 8.75], [3.494, 1.71, 1.88], [5.781, 2.493, 6.304], [1.874, 2.176, 4.391], [9.422, 2.448, 11.181], [10.132, 1.975, 4.42], [9.414, 7.739, 0.699], [8.2, 4.469, 3.953], [2.99, 10.056, 2.251], [4.97, 6.821, 6.235], [8.495, 0.858, 2.256], [6.017, 2.573, 3.37], [6.781, 6.913, 10.85], [10.884, 7.051, 2.997], [5.228, 10.41, 10.158], [7.581, 4.347, 9.489], [2.557, 10.559, 5.295], [9.896, 5.062, 1.51], [5.553, 9.764, 5.7], [1.781, 7.593, 9.639], [3.114, 1.307, 10.252]]}}, "run_times": ["melt and quench on the learned potential PET-MAD-S 1.6 (with VASP's single points, to correct its pressure), 6 runs (98 to 103 atoms): 4,566 to 10,377 s each on 4 vCPUs (AMD EPYC).", "r²SCAN+rVV10 relaxation in VASP, 6 runs (98 to 103 atoms): 283 to 410 s each on 16 vCPUs (AMD EPYC).", "r²SCAN response to a field in VASP, 4 runs (98 to 103 atoms): 972 to 3,811 s each on 16 vCPUs (AMD EPYC).", "r²SCAN response to a field in VASP (again, by damped steps, as the Born charges had missed their sum rule), 4 runs (98 to 103 atoms): 1,854 to 3,002 s each on 16 vCPUs (AMD EPYC).", "r²SCAN+rVV10 force constants in VASP, 4 runs (98 to 103 atoms): 431 to 641 s each on 16 vCPUs (AMD EPYC, Intel Xeon).", "r²SCAN+rVV10 elastic constants in VASP, 6 runs (98 to 103 atoms): 645 to 1,342 s each on 16 vCPUs (AMD EPYC).", "HSE06 levels in VASP, 4 runs (98 to 103 atoms): 143 to 332 s each on 16 vCPUs (AMD EPYC).", "r²SCAN optical spectrum in VASP, 4 runs (98 to 103 atoms): 437 to 675 s each on 16 vCPUs (AMD EPYC)."]}